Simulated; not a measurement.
{"formula": "(O2)PtF6", "space_group": "R-3", "property": "orbital make-up of the electronic states", "method": {"name": "r²SCAN+rVV10, with Löwdin's projections of the states", "program": "our DFT code", "known_error": "In our tests on 61 crystals, our DFT code and VASP agreed within 0.05 eV on a centre and 1 point on a share nine times in ten, but another choice of orbitals often changes a share by 10 to 60% of itself, and typically moves a centre by 0.1 eV, or by 0.3 for an early metal's d and 0.7 for a metal's p."}, "notes": ["Our DFT code projects the states on free atoms' orbitals, made orthogonal by Löwdin's method, and our own script averages over energy, so counts and shares are approximate.", "The values leave out spin–orbit coupling.", "The remaining notes are on the crystal's structure and ground state.", "The magnetic orders were compared without spin–orbit coupling, which is strong on Pt, and can change which is lowest.", "r²SCAN+rVV10 can give a metal moments that are too large, or that the real one lacks, and can choose the wrong order."], "caution": "The crystal's structure or ground state is in some doubt; see the notes after the results.", "structure": {"cell": {"a": 14.583, "c": 7.833}, "sites": [["Pt", "3a", 0, 0, 0], ["Pt", "9e", 0.5, 0, 0], ["O", "6c", 0, 0, 0.4259], ["O", "18f", 0.0263, 0.4927, 0.4534], ["F", "18f", 0.0246, 0.2915, 0.292], ["F", "18f", 0.0333, 0.9159, 0.8606], ["F", "18f", 0.0728, 0.5773, 0.8019], ["F", "18f", 0.087, 0.8746, 0.4651]], "relaxed_in": "r²SCAN+rVV10", "starting_structure": "a calculated one from the Materials Project"}, "values": {"filled_shells": null, "shares_at_the_fermi_level_percent": null}, "ground_state": {"method": "r²SCAN+rVV10", "program": "our DFT code", "energy_above_hull_meV_per_atom": 0, "magnetic_order": "ferrimagnetic", "kind_of_order_is_decided_in_this_method": false}, "notes_on_the_results": {"notes": ["A run for this analysis departs from the ground state's: the energy differs by over 25 meV per atom and a moment differs by 0.45 μB. So one of the two isn't converged, or they are in different states. For that reason its figures, which follow, don't count as the crystal's values. Filled states per atom, of the shells that this analysis covers, with their centre, and in brackets their mean energies around the 10% and the 90% mark: Pt 5d, 6.9 electrons at −4.89 eV (−7.04 to −0.34); O 2p, 3.5 electrons at −6.61 eV (−8.65 to −0.45); F 2p, 5.4 electrons at −3.20 eV (−6.19 to −1.39). Energies are from the Fermi level, and states are counted down to −12 eV. A shell may have gaps between its marks, and a little weight in a distant band can pull either one far out.", "A run for this analysis departs from the ground state's: the energy differs by over 25 meV per atom and a moment differs by 0.45 μB. So one of the two isn't converged, or they are in different states. For that reason its figures, which follow, don't count as the crystal's values. States at the Fermi level, per eV and per atom of each element: Pt 5d 0.780, O 2p 0.907 and F 2p 0.184. So the states there are 21% Pt 5d, 49% O 2p, 30% F 2p and 1% in other orbitals. All the states, of both spins, per eV and atom: 0.415 at the Fermi level. Below it they average 0.679 over 0.3 eV and 0.448 over 1.5 eV, and above it 0.686 and 0.182. Averaged over about 0.1 eV, the curve that gives those means has 0.829 at its own Fermi level, so the figures at the Fermi level depend much on how the states are smeared and sampled. Within 1.5 eV of the Fermi level, and averaged over about 0.1 eV, that density is highest (0.90) at −0.70 eV, and stays above half of that from −0.83 to +0.38 eV. It is lowest (0.000) at +1.10 eV.", "The remaining notes are on the crystal's structure and ground state.", "The crystal's relaxation moved far from the starting structure.", "The crystal's relaxation began in space group Ia-3 with 36 atoms in the primitive cell, and didn't keep that symmetry.", "The magnetic order is undecided, since the states that were compared may fill their orbitals differently.", "The crystal's O₂ or O₃ groups have unpaired electrons, which r²SCAN+rVV10 spreads into a band. The superoxides of K, Rb and Cs are really insulators (Kováčik et al., 2012, arXiv:1206.1423), and this crystal may well be one too."]}, "run_times": {"this_property": ["Our DFT code, r²SCAN+rVV10 single point with density of states, 2 runs (36 atoms, 10×10×10 k-mesh for the density of states, spin-polarised): 6.5 min (8×8×8 k-mesh) and 6.8 min (6×6×6 k-mesh) on 16 vCPUs (AMD EPYC)."]}}